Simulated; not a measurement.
{"formula": "SrLuCuS3", "space_group": "Cmcm", "property": "point defect", "of": {"defect": "Mg on Lu's site"}, "method": {"name": "HSE06 supercell at one k-point, with the atoms held where r²SCAN left them after a search in PBEsol, and corrected for its size", "program": "VASP 6.6.1, with our DFT code for the band gap and the permittivities, and pydefect 0.10.1 for the correction"}, "notes": ["Charges from +1 to −1 were calculated, in a supercell of 60 atoms whose images lie 10.0 Å apart. There, at one mean-value k-point, away from Γ, VASP relaxed eight defect structures with PBEsol, and then, with r²SCAN, the best at each charge that the defect held. A relaxation stops, often at its first step in the second functional, once it is predicted to gain under 4 meV more in the first or 8 meV in the second, and that gain is counted. One that runs out of steps may have up to 50 meV left. The size correction (after Kumagai and Oba) uses a static permittivity of 11.7 to 17.7 by axis.", "Only the nearest neighbours are listed, so longer bonds may be left out.", "The remaining notes are on the crystal's structure and ground state.", "r²SCAN puts Cu's and Ag's filled d levels too high, so such a compound's gap is typically 0.6 to 1.1 eV too narrow, and can close."], "caution": "Some of these results are doubtful; see the notes after them.", "structure": {"cell": {"a": 3.889, "b": 12.977, "c": 10.01}, "sites": [["Sr", "4c", 0, 0.2518, 0.25], ["Lu", "4a", 0, 0, 0], ["Cu", "4c", 0, 0.5283, 0.25], ["S", "4c", 0, 0.9256, 0.25], ["S", "8f", 0, 0.3653, 0.5648]], "relaxed_in": "r²SCAN", "starting_structure": "a measured one from the Crystallography Open Database"}, "values": {"host_band_gap_eV": 2.27, "stable_charges": [0, -1], "transition_levels": [{"charges": "0/-1", "above_valence_band_eV": null, "below_conduction_band_eV": null}]}, "ground_state": {"method": "r²SCAN", "program": "our DFT code", "energy_above_hull_meV_per_atom": 0, "magnetic_order": "none"}, "notes_on_the_results": {"notes": ["VASP then ran HSE06 on two of the defect's structures and on the perfect cell, with the atoms held. Those are the states that were stable in r²SCAN or might become so, and the hybrid hasn't tested any other charge. The valence-band top is the perfect cell's highest level, moved by r²SCAN's step from its k-point to the true top, and the gap of 2.3 eV is HSE06's by our DFT code.", "A carrier is widely spread in the hybrid. In so small a cell its exchange with itself and the size correction then make its level too deep, so that isn't settled. In our tests such acceptors came out 0.15 to 0.35 eV deeper than measured.", "As the Fermi level rises through the gap, the defect's charge goes from 0 to −1. (0/−1) isn't settled, and came out 0.12 eV above the valence-band top and 2.14 eV below the conduction-band bottom. No positive state was found to be stable in the gap.", "Counting from the valence-band top, the study from r²SCAN's energies, in the same gap, has (0/−1) shallow, about 0.05 eV from the valence-band top by a hydrogen-like model.", "At a charge of −1, it has 6 S at 2.63 to 2.67 Å and 4 Cu at 3.22 Å, where Lu had 6 S at 2.69 Å and 4 Cu at 3.19 Å. At a charge of 0, with one unpaired electron, it has 6 S at 2.65 to 2.69 Å and 4 Cu at 3.21 Å, where Lu had 6 S at 2.69 Å and 4 Cu at 3.19 Å.", "At a charge of 0 a carrier has a wide orbital, which in so small a cell gains up to 0.10 eV too much by exchange with itself, so it may be bound that much less.", "The remaining notes are on the crystal's structure and ground state.", "An estimate puts this formula's other structure higher. It rests on a stored DFT result in our DFT code's r²SCAN+rVV10, shifted by a fit to the scale of our DFT code's r²SCAN. Only the shift depends on a structure that a learned potential relaxed."], "on_the_method": {"known_error": "Only two deep acceptors' levels were checked, which were 0.06 and 0.13 eV deeper than measured."}}, "run_times": {"this_property": ["Our DFT code, r²SCAN single point (12 atoms, 48 k-points): 11 s on 4 vCPUs (Intel Xeon).", "Our DFT code, HSE06 single point (12 atoms, 48 k-points): 44 s on 16 vCPUs (AMD EPYC).", "Our DFT code, r²SCAN single point with band energies (12 atoms, 96 k-points, bands at 4 k-points): 18 s on 4 vCPUs (Intel Xeon).", "Our DFT code, r²SCAN DFPT Γ-point phonons, permittivity and Born charges with their ground state (12 atoms, 81 k-points, further k-points of its own for the field's response): 51 s on 16 vCPUs (AMD EPYC).", "pydefect, finite-size charge corrections, 10 runs: 2 to 4 s each on 4 vCPUs, summing to 25 s.", "Its runs, timed or not, include those on the perfect crystal, and the semilocal search for the defect's structures."]}}